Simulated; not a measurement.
{"formula": "CaMn2As2", "space_group": "I4/mmm", "property": "orbital make-up of the electronic states", "method": {"name": "r²SCAN, with Löwdin's projections of the states", "program": "our DFT code", "known_error": "In our tests on 61 crystals, our DFT code and VASP agreed within 0.05 eV on a centre and 1 point on a share nine times in ten, but another choice of orbitals often changes a share by 10 to 60% of itself, and typically moves a centre by 0.1 eV, or by 0.3 for an early metal's d and 0.7 for a metal's p."}, "notes": ["Our DFT code projects the states on free atoms' orbitals, made orthogonal by Löwdin's method, and our own script averages over energy, so counts and shares are approximate.", "A shell's centre is the mean energy of the middle 80% of its filled states, over all its element's atoms, and its marks are the means around their 10% and 90% points. Its count includes its share of the bonds, so a formally empty shell has one too.", "Energies are from the valence-band top, and states are counted down to −12 eV, or −17 for As 4s and As 4p. A shell may have gaps between its marks, so its centre is a mean and needn't be a level. Weight in a distant band can pull a mark far out, and the centre too.", "The shares of the highest filled and the lowest empty state are means over any states that are degenerate with them. Those within 0.3 eV can differ, since a flatter band nearby can outweigh that state.", "The rest of the states lies in shells that aren't named, such as most elements' outer s, or in no orbital, as between the atoms. Most metals' empty p shells aren't projected on, so their neighbours' counts and shares take in part of that weight.", "The empty d shell of Ca is projected on for the shares, and not for the counts.", "The d shell of Ca is wide enough to take in part of the neighbours' states, so its weight in the filled states can be too high.", "The remaining notes are on the crystal's structure and ground state.", "r²SCAN can choose the wrong magnetic order, or give one to a crystal that really has none."], "caution": "The crystal's structure or ground state is in some doubt; see the notes after the results.", "values": {"filled_shells": {"Mn 3d": {"electrons_per_atom": 5.6, "centre_eV": -3.29, "lower_mark_eV": -4.7, "upper_mark_eV": -1.3}, "As 4s": {"electrons_per_atom": 1.8, "centre_eV": -11.34, "lower_mark_eV": -12.0, "upper_mark_eV": -7.2}, "As 4p": {"electrons_per_atom": 4.5, "centre_eV": -3.26, "lower_mark_eV": -5.2, "upper_mark_eV": -1.0}}, "shares_within_0.3_eV_of_the_valence_band_top_percent": {"Mn 3d": 49, "As 4p": 43, "Ca 3d": 4, "As 4s": 1, "the rest": 3}, "shares_within_0.3_eV_of_the_conduction_band_bottom_percent": {"Mn 3d": 62, "Ca 3d": 14, "As 4p": 3, "the rest": 21}, "shares_of_the_highest_filled_state_percent": {"Mn 3d": 57, "As 4p": 37, "Ca 3d": 3, "the rest": 3}, "shares_of_the_lowest_empty_state_percent": {"Mn 3d": 59, "Ca 3d": 16, "As 4p": 1, "the rest": 25}}, "structure": {"cell": {"a": 4.005, "c": 12.754}, "sites": [["Ca", "2a", 0, 0, 0], ["Mn", "4d", 0, 0.5, 0.25], ["As", "4e", 0, 0, 0.3704]], "relaxed_in": "r²SCAN", "starting_structure": "a calculated one from the Alexandria database"}, "ground_state": {"method": "r²SCAN", "program": "our DFT code", "energy_above_hull_meV_per_atom": 84, "magnetic_order": "antiferromagnetic"}, "notes_on_the_results": {"notes": ["The remaining notes are on the crystal's structure and ground state.", "The crystal lies 84 meV per atom above another structure of this formula, one from the Materials Project in space group P-3m1.", "Calculated moments can open a gap as narrow as this crystal's in one that is really a metal, as r²SCAN's do in TaSe₂, though a real gap may also be wider."]}, "run_times": {"this_property": ["Our DFT code, r²SCAN single point with density of states, 2 runs (5 atoms, 8×8×8 k-mesh, 15×15×15 k-mesh for the density of states, spin-polarised): 22 to 32 s each on 16 vCPUs (AMD EPYC).", "Of these, the runs added for the analysis of the shells (methods run: r²SCAN) used 8.5 vCPU-minutes.", "Of these, the runs added for the analysis of the band edges (methods run: r²SCAN) used 5.9 vCPU-minutes.", "A calculation may also rest on runs that weren't added for it."]}}